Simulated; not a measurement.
{"formula": "Sn4As3", "space_group": "R-3m", "property": "relaxed structure and ground state", "method": {"name": "AM05", "program": "VASP 6.6.1", "in_general": "The crystal is relaxed with density functional theory in VASP, a plane-wave PAW code, using AM05, a GGA functional, with spin. DFT starts from a learned potential's guess (PET-MAD or PET-OMat) where that lies near the starting structure, and from the starting structure too where the guess goes far. A few collinear magnetic orders are tried wherever a moment survives, and the relaxation keeps the starting symmetry unless such an order lowers it. All this is at 0 K, for perfectly ordered crystals, without zero-point energy, spin–orbit coupling, a Hubbard U or long-range dispersion forces. VASP gives the energies, forces and stresses, and our own optimiser moves the atoms and the cell, with the stress corrected for the finite cutoff."}, "structure": {"cell": {"a": 4.08, "c": 35.889}, "sites": [["Sn", "6c", 0, 0, 0.1358], ["Sn", "6c", 0, 0, 0.2887], ["As", "3a", 0, 0, 0], ["As", "6c", 0, 0, 0.4293]], "relaxed_in": "AM05", "starting_structure": "a calculated one from the Materials Project", "before_relaxation": {"space_group": "R-3m", "cell": {"a": 4.113, "c": 36.492}, "sites": [["Sn", "6c", 0, 0, 0.1352], ["Sn", "6c", 0, 0, 0.2891], ["As", "3a", 0, 0, 0], ["As", "6c", 0, 0, 0.43]]}}, "values": {"volume_Å3_per_atom": 24.64, "density_g_per_cm3": 6.73, "formation_energy_eV_per_atom": -0.09, "band_gap_eV": 0.0, "magnetic_order": "none"}, "measured": ["Measured at an unlisted temperature: a = 4.083 Å and c = 36.002 Å (Philosophical Magazine, Serie 7 20, 913, 1935; COD 1010003). Cells that old were often given in kX units, and so may be 0.2% too short. The relaxed volume is 0.5% smaller. Only the cell is compared, since that entry's coordinates are uncertain."], "notes_on_the_results": {"notes": ["Relaxed Sn₄As₃: space group R-3m, 7 atoms in the primitive cell, 24.64 Å³ per atom, 6.73 g/cm³", "Neighbours: Sn1 has 3 As at 2.76 Å and 3 Sn at 3.23 Å. Sn2 has 6 As (3 at 2.85 and 3 at 2.99 Å) [SnAs₆ octahedron]. As1 has 6 Sn at 2.85 Å. As2 has 6 Sn (3 at 2.76 and 3 at 2.99 Å).", "Formation energy: −0.090 eV per atom, from grey Sn (space group Fd-3m) and grey As (space group R-3m).", "Magnetism: no moments survive from a start with parallel spins.", "Band gap (AM05): none, so it is a metal. The density of states at the Fermi level, averaged over about 0.1 eV, is 0.26 per eV per atom."]}, "run_times": {"this_calculation": ["The learned potential PET-MAD, first guess at the structure, which DFT may not use (7 atoms): 8 s on 4 vCPUs (AMD EPYC).", "VASP, AM05 single point (7 atoms, 49 k-points, spin-polarised, light settings): 33 s on 16 vCPUs (AMD EPYC).", "The learned potential PET-OMat, finite-difference Hessian to precondition DFT's relaxation, 2 runs (7 atoms): 10 to 12 s each on 4 vCPUs (AMD EPYC).", "VASP, AM05 relaxation, 2 runs (7 atoms, 6 steps): 2.3 min (98 k-points) and 3.8 min (338 k-points) on 16 vCPUs (Intel Xeon).", "VASP, AM05 single point with band energies (7 atoms, 338 k-points, bands at 88 k-points): 71 s on 16 vCPUs (Intel Xeon).", "Together these used 2.1 vCPU-hours."]}}